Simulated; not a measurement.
{"formula": "LiSc2PaSe6", "space_group": "R3", "property": "relaxed structure and formation energy", "method": {"name": "r²SCAN+rVV10", "program": "dft", "known_error": "On compounds of Pa to Cm in our tests, with or without rVV10, it missed over 50 measured formation enthalpies by 0.07 to 0.08 eV per atom and 147 volumes by 2.2% on average. Its competing phases and elements may have used any of our builds. Put on one zero, their energies agreed within 0.13 meV per atom in nine of ten, but about one magnetic run in fifty ended in another state."}, "notes": ["A learned potential took the relaxation's first steps, and DFT finished it. No distortion of lower symmetry was looked for, except any that an order of spins or orbitals brings, so the crystal may be unstable against one.", "The values with spin–orbit coupling rest on a further run, with no atom moved. All the others leave it out. With Pa to Cm we haven't tested the coupling's effect on the formation energy against measurement, and it can differ much between functionals and between programs.", "The hull is built from a list of measured and predicted phases of these elements, in the same method. Most of those were relaxed by a learned potential and then loosely by DFT, which in a few left the potential's cell as it was.", "In our tests the cohesive energies of 22 transition metals missed by 0.4 eV per atom on average, and a compound carries its elements' errors in proportion.", "In our tests the cohesive energies of Th to Cm missed by up to 1 eV per atom.", "A label such as Sc1 counts that element's sites, in the structure's order.", "The formation energy is relative to bcc Li, hcp Sc (ferromagnetic in r²SCAN+rVV10, unlike the real metal; the moments lower that metal by about 40 meV per Sc atom), tetragonal Pa and trigonal Se.", "Our list of phases has no other structure of this formula, so none was compared.", "Few compounds of Pa have been made, so a missing competing phase is likelier than usual.", "Protactinium has no stable isotope, so this crystal is radioactive.", "The gap in r²SCAN+rVV10 is typically 20 to 30% too narrow, by our tests.", "With spin–orbit coupling a gap in r²SCAN+rVV10 is usually too narrow, so it needn't be nearer the real one than the gap without."], "values": {"formation_energy_eV_per_atom": -1.685, "energy_above_hull_meV_per_atom": 67, "cohesive_energy_eV_per_atom": 5.0, "band_gap_eV": 1.76, "gap_is_direct": false, "least_direct_gap_eV": 1.78, "density_g_per_cm3": 5.3, "volume_Å3_per_atom": 25.13, "magnetic_order": "none", "formation_energy_with_spin_orbit_eV_per_atom": -1.693, "band_gap_with_spin_orbit_eV": 1.62, "least_direct_gap_with_spin_orbit_eV": 1.65, "dimensions_of_bonding": 3, "is_polar": true, "nearest_neighbours_Å": {"Sc–Se": 2.66, "Li–Se": 2.71, "Pa–Se": 2.76}, "neighbours": {"Li": "6 Se (3 at 2.71 and 3 at 2.86 Å) [LiSe₆ octahedron, angles 80 to 103°]", "Sc1": "6 Se (3 at 2.68 and 3 at 2.73 Å) [ScSe₆ octahedron, angles 85 to 94°]", "Sc2": "6 Se (3 at 2.66 and 3 at 2.77 Å) [ScSe₆ octahedron, angles 83 to 98°]", "Pa": "6 Se (3 at 2.76 and 3 at 2.77 Å) [PaSe₆ octahedron, angles 83 to 98°]", "Se1": "2 Sc at 2.66 and 2.73 Å, 1 Pa at 2.76 Å and 1 Li at 2.86 Å", "Se2": "2 Sc at 2.68 and 2.77 Å, 1 Li at 2.71 Å and 1 Pa at 2.77 Å"}, "shortest_distances_of_other_pairs_Å": {"Sc–Pa": 3.55, "Li–Sc": 3.63}, "lowest_mixture_of_other_formulas": [{"formula": "LiScSe2", "space_group": "Fd-3m", "share_of_atoms": 0.4, "formation_energy_eV_per_atom": -1.837, "structure_is_from": "our own calculations"}, {"formula": "Pa2Se5", "space_group": "C2/c", "share_of_atoms": 0.35, "formation_energy_eV_per_atom": -1.496, "structure_is_from": "Alexandria"}, {"formula": "Sc2Se3", "space_group": "Fddd", "share_of_atoms": 0.25, "formation_energy_eV_per_atom": -1.976, "structure_is_from": "the Materials Project"}], "energy_above_that_mixture_meV_per_atom": 67}, "structure": {"cell": {"a": 6.834, "c": 18.638}, "sites": [["Li", "3a", 0, 0, 0], ["Sc", "3a", 0, 0, 0.1948], ["Sc", "3a", 0, 0, 0.7], ["Pa", "3a", 0, 0, 0.5094], ["Se", "9b", 0.0263, 0.3525, 0.7695], ["Se", "9b", 0.032, 0.6851, 0.2717]], "relaxed_in": "r²SCAN+rVV10", "before_relaxation": {"source": "a calculated one from the Alexandria database", "space_group": "R3", "cell": {"a": 6.894, "c": 18.779}, "sites": [["Li", "3a", 0, 0, 0], ["Sc", "3a", 0, 0, 0.1928], ["Sc", "3a", 0, 0, 0.6981], ["Pa", "3a", 0, 0, 0.5082], ["Se", "9b", 0.0256, 0.3521, 0.7682], ["Se", "9b", 0.0338, 0.6864, 0.27]]}}, "notes_on_the_results": {"notes": ["Through its 6 Se, Li shares a face with 1 Sc, edges with 3 Sc, and corners with 3 Sc and 6 Pa. Through its 6 Se, Sc1 shares a face with 1 Li, edges with 3 Pa, and corners with 3 Li and 6 Sc (Sc–Se–Sc 134 to 138°). Through its 6 Se, Sc2 shares a face with 1 Pa, edges with 3 Li, and corners with 6 Sc (Sc–Se–Sc 134 to 138°) and 3 Pa. Through its 6 Se, Pa shares a face with 1 Sc, edges with 3 Sc, and corners with 6 Li and 3 Sc.", "No moments survive from a start with parallel spins.", "The band gap is indirect, from a point near k = (0.4, 0.14, 0.27) to a point near k = (0.33, 0.17, 0.83). At their nearest, the two edges' k-points lie 0.20 Å⁻¹ apart. The least direct gap lies at a point near k = (0.4, 0.14, 0.34). Here k is in the reciprocal axes of the conventional cell."]}, "run_times": {"relaxation_and_ground_state": ["The learned potential PET-MAD, first guess at the structure, which DFT may not use (10 atoms): 14 s on 4 vCPUs (AMD EPYC).", "r²SCAN+rVV10 single point, 3 runs (10 atoms): from 15 s (3×3×3 k-mesh) to 32 s (196 k-points) on 4 vCPUs (Intel Xeon), summing to 74 s.", "r²SCAN+rVV10 relaxation (10 atoms, 50 k-points, 6 steps): 9 s on 16 vCPUs (Intel Xeon).", "r²SCAN+rVV10 single point with band energies, 3 runs (10 atoms, 50 k-points): from 22 s (bands at 31 k-points) to 31 s (bands at 30 k-points) on 4 vCPUs (Intel Xeon), summing to 76 s.", "r²SCAN+rVV10+SOC single point with band energies, 2 runs (10 atoms, 3×3×3 k-mesh): 10 s (with a search for the band edges over many further k-points) and 16 s (bands at 11 k-points) on 16 vCPUs (Intel Xeon).", "Together these used 20 vCPU-minutes."]}}